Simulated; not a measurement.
{"property": "capture of carriers at a defect's level", "host": "SiGe, ordered as zinc blende (the real alloy is random)", "formula": "SiGe", "space_group": "F-43m", "defect": "Pt on a site of Si", "symbol": "Pt_Si", "level": "(+1/0)", "series": ["Capture at the levels of Pt_Si in SiGe, ordered as zinc blende (the real alloy is random)", "Capture at the (+1/0) level of Pt_Si in SiGe, ordered as zinc blende (the real alloy is random), alone and with a neighbouring defect", "Capture at the (+1/0) level of defects on a site of Si in SiGe, ordered as zinc blende (the real alloy is random)", "Capture at the (+1/0) level of Pt on a group-IV site, in several hosts"], "method": "Every value is calculated by DFT, and not measured, in our plane-wave PAW DFT code. Each is under its method's name: the screened hybrid HSE06; DD-r²SCAN, which is r²SCAN with a share of 1/ε∞ = 0.081 of unscreened exact exchange; the middle-range hybrid HISS; or plain r²SCAN, whose gap is too narrow. The cell has 216 sites, on r²SCAN's lattice, with a shifted 2×2×2 k-mesh and smooth cutoffs centred on 360 eV (HSE06 and HISS) and 570 eV (DD-r²SCAN and r²SCAN). The defect's runs and the band edges take large frozen cores for Ge. Each charge's start came from a search of many sites, shapes and spins in r²SCAN and HSE06. HSE06 relaxed those starts. To find two states that a downhill path joins, one charge's structure is then given the other charge and relaxed. Each method relaxed both states at those spins, and followed each along the line through the minima, with closed shells kept unpolarised. Lower electronic states were searched for at both minima's structures, and not at the other points. The points take a looser SCF tolerance than the default, which moved a test's energy by under 0.2 meV. Where the carrier leaves its orbital on the defect, the difference of the two curves is extended as a straight line. Levels have Kumagai and Oba's correction (Phys. Rev. B 89, 195205), and count from that method's own band edges. Cross-sections follow Alkauskas, Yan and Van de Walle (Phys. Rev. B 90, 075202), on each method's anharmonic curves. All take HSE06's electron–phonon coupling with the bands within 26 meV of the edge, uncorrected for the cell's charge, and a point charge's Sommerfeld factor at HSE06's harmonic mean mass. That analysis is by our own code. There is no spin–orbit coupling, dispersion term, vibrational entropy or narrowing of the gap by vibrations.", "lab_check": {"result": "This kind missed most of the marks that were set before it was compared with measurements. Only its levels passed. The figures are HSE06's, mostly for Si, Ge and GaN, and no gate oxide or silicon nitride was checked.", "levels": "Passed in HSE06 and DD-r²SCAN, and missed in the other two. 55 of 57 were found, and missed by 0.13 eV on average (10% of the gap), and by up to 0.67. DD-r²SCAN's missed by 0.13, HISS's by 0.18 and r²SCAN's by 0.28. Differences within a host missed by 0.14 eV, which is 90% of their mean size, though those over 0.2 eV had the right sign in 93% of pairs. The only three in oxides (Ga₂O₃ and ZnO) were all about 0.4 eV too shallow (34 to 71% of their depth). HSE06's gaps of GaN and AlN are 8% too narrow, and the other hybrids' 5 to 16% too wide. Oxides' gaps may be further off.", "relaxation_energies": "Missed. 20 were too large by 0.17 eV on average (53% of the measured mean), as an offset and not a factor, and the other hybrids' were larger still. In GaN about 0.07 eV of that comes from how the measured ones are defined. Changes within a host were good to 28%, and those over 0.1 eV had the right sign in 96% of pairs. Ten phonon energies were 37% too low, largely as they leave out the ions beyond the cell.", "light": "Missed. All 16 energies were too low, by 0.45 eV on average (17%; DD-r²SCAN's missed by 12% and HISS's by 11%) and by up to 1.3 in ZnO, though changes over 0.2 eV within a host all had the right sign. Ten widths in GaN were within 11% on average, but their order was unreliable.", "cross_sections": "Missed badly. 30 of 44 got a value. The 16 that release under three times their relaxation energy were off by a median factor of 10, and by up to 10⁵. The other 14 were off by a median factor of about 6,000, and by up to 10¹⁰ or more, nearly all too low, as were all 7 at attractive centres.", "barriers": "Missed. The cross-sections' own had a value for only 11, which missed by 0.02 eV on average, or as much as their size. Of the 16 classical barriers on the curves, 8 were under 0.1 eV, and the rest were 0.12 to 2.3 eV. So a high barrier or a small cross-section here doesn't show that the real capture is slow."}, "known_error": "A random sample, of 69 levels of 25 defects, was repeated in HSE06 in a cell about twice as large, at one k-point. In gaps over 2 eV the levels moved by 0.3% of the gap on average, the relaxation energies by 1.5% of their mean and the barriers by 5% of theirs. In narrower gaps those were 1.3%, 7% and 27%, the last mostly in a few cases. Cross-sections typically moved under twofold, but at worst by over 10⁵ (in Ge). By the later, fuller set of those repeats, about one in nine distances between the minima, and one in seven Huang–Rhys factors, moved by 10% or more. Searching 26 crossings in all coordinates changed their barriers by about 20% of their mean, and lowered 5 by over 0.1 eV. In a small cell, VASP's HSE06 repeated 172 sums of the two relaxation energies to 0.3% of their mean in the wider gaps, and to 0.5% in the narrower. In one more it ended in another electronic state, and was 55% higher. A barrier that rests on an extended curve is rough. Searching 47 defects again, with three times the random moves, found a state that was over 0.1 eV lower at 5 of their 154 stable charges (3%), all in oxides.", "definitions": "Q is the mass-weighted distance along the straight line from the higher charge's minimum (x = 0) to the lower's (x = 1). A charge's relaxation energy is its energy at the other's structure above its own minimum. Its phonon energy is from the cell's curvature along Q about that minimum, and its Huang–Rhys factor counts the phonons in its relaxation. A barrier on the curves is the least classical energy at which the two states meet, with the carrier at its band's edge. Tunnelling or a crossing off the line can make a real activation energy far lower, and a repulsive centre's field adds to it. Marcus's is (released − λ)²/4λ, for the mean relaxation energy λ, where the two are within twofold. A capture is inverted if it releases more than the final charge's relaxation energy. Light's energies are vertical ones, between the level and that band's edge. They're given where they lie in the gap and both charges keep the carrier on the defect, and don't show that it glows. A width is at half height, for a Gaussian. It takes one vibration along the line for all those in the cell, and so is narrower than they would give wherever soft and stiff ones both take part. A cross-section is for direct capture by many phonons alone, into one final structure, and is the coefficient over √(3kT/m), with the density-of-states mass. It leaves out capture through excited or hydrogen-like states, other vibrations, Auger capture and light, so a real one can be far larger. The carrier is taken to be in its band, though many oxides trap holes by themselves. A host's atom between the sites, with an empty site beside it, has sometimes just swung aside by about 1 Å, with its bonds whole. A small v is a vacancy.", "notes_with_values_in_HSE06_unless_they_name_another_method": ["Some of these results are doubtful; see the notes after them."], "band_gap_eV": {"HSE06": 1.09, "DD-r²SCAN": 1.1, "HISS": 1.35, "r²SCAN": 0.77}, "level_above_valence_band_eV": {"HSE06": 0.34, "DD-r²SCAN": 0.32, "HISS": 0.42, "r²SCAN": 0.23}, "distance_between_the_minima_u½Å": {"HSE06": 2.14, "DD-r²SCAN": 1.97, "HISS": 2.41, "r²SCAN": 1.64}, "longest_move_of_an_atom_Å": {"HSE06": 0.09, "DD-r²SCAN": 0.08, "HISS": 0.1, "r²SCAN": 0.07}, "states": [{"charge": 1, "net_spin_μB": 1, "structure_in_HSE06": "One Pt lies on a 4-fold site of Si, with 4 Ge at 2.43 Å.", "relaxation_energy_eV": {"HSE06": 0.1, "DD-r²SCAN": 0.09, "HISS": 0.13, "r²SCAN": 0.04}, "phonon_energy_meV": {"HSE06": 14, "DD-r²SCAN": 14, "HISS": 14, "r²SCAN": 13}, "Huang_Rhys_factor": {"HSE06": 7.2, "DD-r²SCAN": 6.1, "HISS": 9.5, "r²SCAN": 3.5}}, {"charge": 0, "net_spin_μB": 2, "structure_in_HSE06": "One Pt lies on a 4-fold site of Si, with 4 Ge at 2.42 Å.", "relaxation_energy_eV": {"HSE06": 0.11, "DD-r²SCAN": 0.1, "HISS": 0.13, "r²SCAN": 0.05}, "phonon_energy_meV": {"HSE06": 14, "DD-r²SCAN": 15, "HISS": 14, "r²SCAN": 14}, "Huang_Rhys_factor": {"HSE06": 7.8, "DD-r²SCAN": 6.8, "HISS": 9.2, "r²SCAN": 3.8}}], "electron_capture": {"reaction": "Pt_Si(+1) + e⁻ → Pt_Si(0)", "centre": "attractive", "energy_released_eV": {"HSE06": 0.76, "DD-r²SCAN": 0.78, "HISS": 0.93, "r²SCAN": 0.54}, "barrier_rests_on_an_extended_curve_in": "HSE06, DD-r²SCAN and HISS", "barrier_on_the_curves_eV": {"HSE06": 0.98, "DD-r²SCAN": 1.23, "HISS": 1.43, "r²SCAN": "not found, as the level stops moving"}, "Marcus's_barrier_eV": {"HSE06": 0.98, "DD-r²SCAN": 1.27, "HISS": 1.25, "r²SCAN": 1.24}, "emitted_light_eV": {"HSE06": 0.64, "DD-r²SCAN": 0.68, "HISS": 0.81, "r²SCAN": 0.49}, "its_width_at_0_K_eV": {"HSE06": 0.09, "DD-r²SCAN": 0.09, "HISS": 0.09}, "absorbed_light_that_frees_the_carrier_eV": {"HSE06": 0.86, "DD-r²SCAN": 0.86, "HISS": 1.07, "r²SCAN": 0.58}, "doubts_on_the_cross_section": "In HSE06 the capture releases over three times its relaxation energy, where one vibration gives far too little, and other routes usually take over. The coupling is that of one of several orbitals of nearly the same energy, so the carrier's own may differ. An attractive centre often captures much faster through its hydrogen-like states.", "direct_multiphonon_cross_section_at_300_K_cm²": {"HSE06": "under 1e-24", "DD-r²SCAN": "under 1e-24", "HISS": "under 1e-24"}, "in_HSE06": {"coupling_eV_per_u½Å": 0.0017, "coupling_taken_at": "Pt_Si(0)", "Sommerfeld_factor_at_300_K": 6.7}}, "hole_capture": {"reaction": "Pt_Si(0) + h⁺ → Pt_Si(+1)", "centre": "neutral", "energy_released_eV": {"HSE06": 0.34, "DD-r²SCAN": 0.32, "HISS": 0.42, "r²SCAN": 0.23}, "barrier_rests_on_an_extended_curve_in": "HSE06, DD-r²SCAN and HISS", "barrier_on_the_curves_eV": {"HSE06": 0.16, "DD-r²SCAN": 0.22, "HISS": 0.15, "r²SCAN": "not found, as the level stops moving"}, "Marcus's_barrier_eV": {"HSE06": 0.12, "DD-r²SCAN": 0.14, "HISS": 0.16, "r²SCAN": 0.18}, "emitted_light_eV": {"HSE06": 0.23, "DD-r²SCAN": 0.24, "HISS": 0.28, "r²SCAN": 0.19}, "its_width_at_0_K_eV": {"HSE06": 0.08, "DD-r²SCAN": 0.07, "HISS": 0.1, "r²SCAN": 0.04}, "absorbed_light_that_frees_the_carrier_eV": {"HSE06": 0.45, "DD-r²SCAN": 0.42, "HISS": 0.54, "r²SCAN": 0.29}, "doubts_on_the_cross_section": "In HSE06 the capture releases over three times its relaxation energy, where one vibration gives far too little, and other routes usually take over. The coupling is that of one of several orbitals of nearly the same energy, so the carrier's own may differ.", "direct_multiphonon_cross_section_at_300_K_cm²": {"HSE06": 9.7e-17, "DD-r²SCAN": 2.4e-17, "HISS": 9.5e-17}, "its_range_among_the_hybrids_in_decades": 0.6, "in_HSE06": {"coupling_eV_per_u½Å": 0.017, "coupling_taken_at": "Pt_Si(0)", "Sommerfeld_factor_at_300_K": 1.0, "coefficient_at_300_K_cm³_per_s": 1.7e-09, "cross_section_cm²": {"150 K": 5.2e-18, "450 K": 3.6e-16}, "its_activation_energy_near_300_K_eV": 0.1}}, "agreement_between_methods": {"the_level_lies": {"in the gap's lower half": "HSE06, DD-r²SCAN, HISS and r²SCAN"}, "the_lower_barrier_on_the_curves_is": {"the hole's": "HSE06, DD-r²SCAN and HISS"}, "the_electron's_capture_is": {"inverted": "HSE06, DD-r²SCAN, HISS and r²SCAN"}, "the_hole's_capture_is": {"inverted": "HSE06, DD-r²SCAN, HISS and r²SCAN"}, "range_of_λ_among_the_hybrids_as_percent_of_its_mean": 34}, "atoms_in_HSE06": {"orbital_that_takes_the_carrier": "By Löwdin's projections at x = 0.5 and one k-point, which can make like atoms differ, it has 15% on Ge2 (mostly p), 14% on Pt1 (mostly d), 10% on Ge1 (mostly p) and 8% on Ge3 (mostly p), and 11% on the half of the atoms that is furthest from the defect.", "bonds_and_near_distances_that_change_most_Å_from_+1_to_0": ["Ge2–Si2 2.434 → 2.414", "Ge3–Si3 2.434 → 2.414", "Ge4–Si6 2.397 → 2.377", "Ge3–Si5 2.396 → 2.377", "Si1–Ge1 2.434 → 2.414", "Ge4–Si4 2.434 → 2.414"], "columns": "atom | place at x = 0, in Å from the defect's middle | move to x = 1, in Å | moments at x = 0 and 1, in μB", "nearest_atoms": ["Pt1 | 0.00 0.00 0.00 | 0.00 0.00 0.00 | 0.24 0.49", "Ge1 | -1.37 -1.37 -1.48 | -0.06 0.05 0.04 | 0.08 0.15", "Ge2 | 1.37 -1.36 1.48 | 0.06 0.04 -0.04 | 0.08 0.15", "Ge3 | -1.37 1.37 1.47 | -0.07 -0.05 -0.04 | 0.07 0.15", "Ge4 | 1.37 1.37 -1.47 | 0.06 -0.05 0.04 | 0.07 0.15", "Si1 | -2.73 -2.73 0.01 | -0.03 0.00 -0.01 | 0.00 0.03", "Si2 | 2.73 -2.73 -0.01 | 0.03 -0.01 0.01 | 0.00 0.03", "Si3 | -2.73 2.74 -0.01 | -0.03 0.01 0.01 | 0.01 0.03", "Si4 | 2.74 2.74 0.01 | 0.03 0.00 -0.01 | 0.01 0.03", "Si5 | -2.78 -0.02 2.81 | -0.04 0.01 0.01 | 0.02 0.04", "Si6 | 2.79 -0.02 -2.81 | 0.04 0.01 -0.01 | 0.02 0.04"]}, "curves_in_HSE06": {"columns": "x | Q in u½Å | the cell's energy in eV above its own minimum, of Pt_Si(+1) | of Pt_Si(0). Brackets mark a point that the curve leaves out, as one charge's electrons are changing their state there or before it, and a dash one that wasn't obtained.", "points": ["-4.70 | -10.03 | 2.596 | –", "-3.46 | -7.39 | 1.401 | –", "-2.29 | -4.90 | 0.607 | –", "-1.14 | -2.44 | 0.148 | (0.218)", "0.00 | 0.00 | 0.000 | 0.112", "0.25 | 0.53 | 0.007 | 0.063", "0.50 | 1.07 | 0.026 | 0.028", "0.75 | 1.60 | 0.059 | 0.007", "1.00 | 2.14 | 0.102 | 0.000", "2.12 | 4.53 | (0.217) | 0.138", "3.34 | 7.14 | – | 0.587", "4.67 | 9.97 | – | 1.360", "6.27 | 13.39 | – | 2.593"]}, "host_crystal": {"primitive_cell_Å": ["2.7734 -2.7734 0.0000", "-2.7734 0.0000 -2.7734", "2.7734 2.7734 0.0000"], "supercell_matrix": [[3, 6, 3], [3, 0, 3], [3, 0, -3]], "nearest_image_Å": 16.6, "means_over_directions_in_HSE06": {"optical_permittivity": 12.37, "static_permittivity": 12.4}, "masses_of_one_band_and_valley_in_HSE06": {"electron": {"density_of_states": 0.33, "harmonic_mean": 0.26}, "hole": {"density_of_states": 0.46, "harmonic_mean": 0.16}}}, "notes_on_the_results": {"notes_with_values_in_HSE06_unless_they_name_another_method": ["The search for starts, in HSE06 or r²SCAN, met a state well under its own lowest Pt_Si(0), at this charge or another, in which the host had rearranged further or another defect had formed. That state wasn't taken as a start.", "Pt_Si(0) has parallel spins that are shared among several atoms, which a hybrid's single determinant may favour too much.", "In the search for starts Pt_Si(0) had another spin within 0.1 eV, so its spin is undecided.", "In r²SCAN the level stops moving along the line before it reaches the conduction band. An excited state, which an extended curve may follow, or other motions could still take it there, so this doesn't show that electrons are captured slowly.", "In r²SCAN the level stops moving along the line before it reaches the valence band. An excited state, which an extended curve may follow, or other motions could still take it there, so this doesn't show that holes are captured slowly.", "In r²SCAN the carrier changes its orbital on the defect between the minima. The curves keep to one orbital, so barriers beyond that change are less sure."]}, "run_times": ["HSE06 relaxation and search for lower electronic states in our DFT code, 3 runs (216 atoms): 40 to 86 s each on one H200.", "HSE06 in our DFT code: both charges' relaxations, the points of both curves, and the searches for lower electronic states (216 atoms): 419 s on one H200.", "HSE06 relaxation of the perfect supercell, and band edges in the primitive cell, in our DFT code (216 atoms): 20 s on one H200.", "HSE06 electron–phonon couplings with the band edges in our DFT code (216 atoms): 384 s on one H100.", "DD-r²SCAN in our DFT code: both charges' relaxations, the points of both curves, and the searches for lower electronic states (216 atoms): 1,104 s on one H200.", "DD-r²SCAN relaxation of the perfect supercell, and band edges in the primitive cell, in our DFT code (216 atoms): 24 s on one H200.", "HISS in our DFT code: both charges' relaxations, the points of both curves, and the searches for lower electronic states (216 atoms): 608 s on one H200.", "HISS relaxation of the perfect supercell, and band edges in the primitive cell, in our DFT code (216 atoms): 24 s on one H200.", "r²SCAN in our DFT code: both charges' relaxations, the points of both curves, and the searches for lower electronic states (216 atoms): 8,399 s on 32 vCPUs (Intel Xeon).", "r²SCAN relaxation of the perfect supercell, and band edges in the primitive cell, in our DFT code (216 atoms): 63 s on 32 vCPUs (AMD EPYC)."]}